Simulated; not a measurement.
{"formula": "RbHgTlTe", "space_group": "F-43m", "property": "refractive index and optical absorption", "method": {"name": "r²SCAN+rVV10 by independent particles, moved to HSE06's gap, without excitons, local fields, phonons or spin–orbit coupling", "program": "dft", "known_error": "In our tests on 54 crystals with direct gaps over 1.2 eV, it missed the refractive index measured below the gap by 3% on average, while Abbe numbers were about a quarter too high, and absorption near the edge was often only half the measured."}, "notes": ["If p, d or f levels of Hg, Tl and Te form a band edge, spin–orbit coupling mixes them, which can brighten a weak or forbidden transition, though not one that parity forbids.", "The onsets share the error of HSE06's gap. In our tests on 56 compounds of Tl, Pb or Bi, HSE06 without spin–orbit coupling missed the measured gap by 0.5 eV on average, and was usually too wide.", "The remaining notes are on the crystal's structure and ground state.", "The gap in r²SCAN+rVV10 is typically 20 to 30% too narrow, by our tests.", "With spin–orbit coupling a gap in r²SCAN+rVV10 is usually too narrow, so it needn't be nearer the real one than the gap without."], "caution": "Some of these results are doubtful; see the notes after them.", "structure": {"cell": {"a": 8.21}, "sites": [["Rb", "4a", 0, 0, 0], ["Hg", "4c", 0.25, 0.25, 0.25], ["Tl", "4b", 0.5, 0.5, 0.5], ["Te", "4d", 0.75, 0.75, 0.75]], "relaxed_in": "r²SCAN+rVV10", "starting_structure": "a calculated one from the Alexandria database"}, "values": {"refractive_index_at_long_wavelengths": 3.17, "electronic_permittivity": 10.1, "refractive_index_at_589_nm": 4.36, "abbe_number": null, "onset_of_direct_absorption_at_1_per_μm_eV": 1.74, "onset_above_band_gap_eV": 0.0, "onset_of_direct_absorption_at_10_per_μm_eV": 1.89, "direct_absorption_at_589_nm_per_μm": 18, "efficiency_of_an_ideal_solar_cell_0.5_μm_thick_by_direct_absorption_percent": 28.2}, "ground_state": {"method": "r²SCAN+rVV10", "program": "dft", "energy_above_hull_meV_per_atom": 51, "magnetic_order": "none"}, "notes_on_the_results": {"notes": ["Every transition is moved up by 0.22 eV, which makes the least direct gap 1.74 eV, as in HSE06. That is also its band gap.", "The transition across r²SCAN+rVV10's least direct gap, at W, is weak: its Kane energy 2|p|²/m is 0.94 eV, as a mean over polarisations. The first transition at that point whose mean Kane energy is 1 eV or more lies 0.82 eV higher.", "Up to 9 eV, the mean ε₂, smoothed by 0.1 eV, has peaks of 21 at 3.0 eV, 8.5 at 5.3 eV and 3.0 at 8.4 eV.", "Light of 589 nm lies above the direct gap, so the index there is the real part of a complex one, which we haven't tested and which can change fast with the wavelength. The index doesn't rise from 656 nm to 486, where it is 4.26 and 4.25, so it has no Abbe number.", "Sunlight (AM1.5G) offers 21.4 mA/cm² above the band gap of 1.74 eV, of which a film 500 nm thick on a mirror, with no reflection at its front, absorbs 21.3. With only the radiative loss of a perfect absorber with that gap, a film's efficiency would be 28.2%.", "Spin–orbit coupling, which is left out, narrows the least direct gap by 0.59 eV, and may move the onsets by as much. A solar cell's efficiency could be far from this one."]}, "run_times": {"this_property": ["HSE06 single point (4 atoms, 4×4×4 k-mesh): 7 s on 16 vCPUs (Intel Xeon).", "r²SCAN+rVV10 single point with independent-particle optics (4 atoms, 5×5×5 k-mesh, 54 bands, k·p interpolation between the k-points): 21 s on 4 vCPUs (Intel Xeon).", "r²SCAN+rVV10 single point with independent-particle optics (4 atoms, 5×5×5 k-mesh, 1 k-point for the optics, 9 empty bands): 12 s on 4 vCPUs (Intel Xeon).", "Together these used 4.1 vCPU-minutes."]}}